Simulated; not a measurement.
{"formula": "La2MgN", "space_group": "R3m", "property": "Bader charges", "method": {"name": "r²SCAN+rVV10, with Bader's analysis of the density", "program": "our DFT code", "known_error": "In our tests on over 100 crystals, our DFT code's and VASP's mean charges of an element differed by 0.01 e in the median, and by about 0.3 e at most, in perchlorates, where our DFT code's match a calculation with all the electrons."}, "notes": ["Sites are numbered by element in the order of the structure's list, and are given only where an element's atoms differ by 0.05 e or more.", "A Bader charge is not an oxidation state: in a salt it's usually smaller, and in an alloy it also counts how the atoms share the space.", "Our own script averages the atoms' charges, and gives any maximum of the density on a bond between two like atoms of a non-metal or metalloid to those atoms.", "Electrons between the atoms, as in an electride, count as an atom's unless the density has a maximum there.", "The remaining notes are on the crystal's structure and ground state.", "r²SCAN+rVV10 can give a metal moments that are too large, or that the real one lacks, and can choose the wrong order."], "caution": "The crystal's structure or ground state is in some doubt; see the notes after the results.", "structure": {"cell": {"a": 3.665, "c": 26.881}, "sites": [["La", "3a", 0, 0, 0], ["La", "3a", 0, 0, 0.2266], ["Mg", "3a", 0, 0, 0.4469], ["N", "3a", 0, 0, 0.6146]], "relaxed_in": "r²SCAN+rVV10", "starting_structure": "a calculated one from the Alexandria database"}, "values": {"mean_charges_e": {"La": 1.16, "Mg": -0.52, "N": -1.8}, "charges_of_unlike_sites_e": {"La1": 1.19, "La2": 1.13}, "mean_basin_volumes_Å3": {"La": 26.5, "Mg": 36.4, "N": 14.8}}, "ground_state": {"method": "r²SCAN+rVV10", "program": "our DFT code", "energy_above_hull_meV_per_atom": 103, "magnetic_order": "ferromagnetic", "kind_of_order_is_decided_in_this_method": false}, "notes_on_the_results": {"notes": ["The remaining notes are on the crystal's structure and ground state.", "The magnetic order is undecided, since no order with opposed spins was tried."]}, "run_times": {"this_property": ["Our DFT code, r²SCAN+rVV10 single point with Bader charges, 2 runs (4 atoms, 2,700 k-points, spin-polarised): 2.0 to 2.1 min each on 16 vCPUs (Intel Xeon)."]}}